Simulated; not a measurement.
{"material": "amorphous Y₀.₇Sm₀.₃O₁.₅ on GaAs", "family": "amorphous insulators on silicon, germanium and other cubic channels", "design": {"channel": "GaAs", "host": "Y", "guest": "Sm", "share": 0.3, "nitrogen": 0}, "what": "one periodic stack of amorphous Y₀.₇Sm₀.₃O₁.₅ and GaAs(001), with two interfaces", "formula": "Ga48Sm15Y35As40O87", "method": "A stack is periodic, with two abrupt interfaces on GaAs(001), and has no native oxide, interlayer, hydrogen or fixed charge. Both of the channel's faces end in Ga. The insulator has just enough extra anions to take the electrons of the faces' cut bonds. The insulator was melted and quenched between the faces by the learned potential PET-MAD, with every mass set to 25 u, under restraints that keep the channel whole, its back bonds free of anions, the anions apart and the film unpolarised. Then r²SCAN relaxed it for up to about eight steps at one k-point, with the channel's inner planes held, and lined up the two sides by the potentials at their atoms. The insulator's edges are medians over 6 cells of the glass alone, which PET-MAD quenched and r²SCAN relaxed. They are from PBE0 with 1/ε∞ of exact exchange, in one snapshot of PET-MAD's zero-point and 300 K vibrations. The channel's edges are HSE06's at r²SCAN's lattice, with the valence edge raised as spin–orbit coupling raises r²SCAN's. The code is our DFT code, but for the channel's lattice and spin–orbit shift and the glass's ε∞, which are VASP's.", "check_against_measurements": {"summary": "This method failed its check, against internal photoemission from one group on 12 channels and photoemission from seven groups on silicon. Between channels, a change in the insulator's conduction edge over the channel's valence edge was 0.68 eV off (root mean square), where 0.5 was allowed and predicting no change gives 0.70. A change of insulator was 0.69 eV off for electrons, against 0.64, and 0.87 for holes, against 0.92. Without silica, both were about twice as far off as predicting no change. Against internal photoemission, the conduction edges of insulators other than silica lay 0.5 eV too low on silicon, on average, and 0.5 eV too high on germanium. Barriers for holes were 0.7 eV too high on average, and Al₂O₃'s and HfO₂'s on silicon 0.9 to 2.3 eV too high. Nine of the alloy channels weren't compared, SiGe among them. The channel's gap, which the barrier for electrons subtracts, is unchecked, as are the density, the permittivity and the bonds.", "properties": {}}, "known_limit": "Where our DFT code holds a lanthanide's 4f shell in the core, it uses pslibrary's PAW files with an added f projector. That projector was set by agreement with VASP, so a repeat in VASP isn't wholly independent.", "caveats": ["The potential feels no long-range field, and it sets where the ions near the interface end up, and so the interface's dipole. Melting eight pairs again in r²SCAN moved their mean barriers by up to 0.7 eV, and the standard errors leave that out.", "A stack has a gap if r²SCAN gives it over 0.3 eV at its one k-point. The others are averaged in, and the mean is unsound if they are the majority.", "The learned potential treated Sm as Y. DFT has Sm with its 4f shell in the core, so the edges leave out any 4f levels.", "By our own rule, a cell is partly crystallised if its cations' strongest Bragg peak is over half a perfect crystal's. Glassy ones have 0.15 to 0.4 of it, and some lie between.", "The hybrid's gaps of these glasses can miss those of real films by about 2 eV either way. Silica's is 9.9 eV against a measured 8.9 (Afanas'ev and Stesmans, 2000)."], "this_stack": {"electron_barrier_ev": 1.899, "hole_barrier_ev": 2.446, "r2scan_gap_at_one_k_point_ev": 1.848}, "mean_of_all_stacks": {"electron_barrier_ev": 1.853, "hole_barrier_ev": 2.492, "percent_with_a_gap": 100.0}, "partly_crystallised": false, "strongest_bragg_peak_of_the_cations": 0.313, "mean_atom_of_the_channel_faces": {"bonds_to_insulator_anions": 2.0, "bonds_to_insulator_cations": 0.0, "bonds_along_the_face": 0.0, "share_with_under_four_bonds": 0.0}, "largest_force_left_ev_angstrom": 0.049, "quench_ps": 13.8, "structure_from_learned_potential": {"lattice_angstrom": [[11.336, 0.0, 0.0], [0.0, 11.336, 0.0], [0.0, 0.0, 32.914]], "sites_fractional": [["Ga", 0.0045, 0.0297, 0.4322], ["Ga", 0.2315, 0.234, 0.4287], ["Ga", 0.9797, 0.4938, 0.432], ["Ga", 0.2736, 0.7415, 0.438], ["Ga", 0.4586, 0.9789, 0.428], ["Ga", 0.772, 0.2726, 0.4312], ["Ga", 0.5377, 0.5232, 0.4273], ["Ga", 0.742, 0.7409, 0.4374], ["As", 0.1235, 0.3826, 0.3896], ["As", 0.3668, 0.1248, 0.3851], ["As", 0.1238, 0.8699, 0.3959], ["As", 0.383, 0.6257, 0.3882], ["As", 0.6349, 0.3773, 0.3856], ["As", 0.8769, 0.1348, 0.3858], ["As", 0.6263, 0.8803, 0.3923], ["As", 0.8721, 0.633, 0.3895], ["Ga", 0.0037, 0.2563, 0.344], ["Ga", 0.2414, 0.9914, 0.3457], ["Ga", 0.0031, 0.755, 0.3471], ["Ga", 0.2521, 0.5024, 0.3454], ["Ga", 0.5023, 0.2524, 0.3444], ["Ga", 0.7507, 0.0036, 0.3454], ["Ga", 0.5033, 0.7539, 0.3452], ["Ga", 0.7543, 0.5049, 0.3437], ["As", 0.125, 0.125, 0.3014], ["As", 0.375, 0.375, 0.3014], ["As", 0.125, 0.625, 0.3014], ["As", 0.375, 0.875, 0.3014], ["As", 0.625, 0.125, 0.3014], ["As", 0.875, 0.375, 0.3014], ["As", 0.625, 0.625, 0.3014], ["As", 0.875, 0.875, 0.3014], ["Ga", 0.0, 0.0, 0.2583], ["Ga", 0.25, 0.25, 0.2583], ["Ga", 0.0, 0.5, 0.2583], ["Ga", 0.25, 0.75, 0.2583], ["Ga", 0.5, 0.0, 0.2583], ["Ga", 0.75, 0.25, 0.2583], ["Ga", 0.5, 0.5, 0.2583], ["Ga", 0.75, 0.75, 0.2583], ["As", 0.125, 0.375, 0.2153], ["As", 0.375, 0.125, 0.2153], ["As", 0.125, 0.875, 0.2153], ["As", 0.375, 0.625, 0.2153], ["As", 0.625, 0.375, 0.2153], ["As", 0.875, 0.125, 0.2153], ["As", 0.625, 0.875, 0.2153], ["As", 0.875, 0.625, 0.2153], ["Ga", 0.0, 0.25, 0.1722], ["Ga", 0.25, 0.0, 0.1722], ["Ga", 0.0, 0.75, 0.1722], ["Ga", 0.25, 0.5, 0.1722], ["Ga", 0.5, 0.25, 0.1722], ["Ga", 0.75, 0.0, 0.1722], ["Ga", 0.5, 0.75, 0.1722], ["Ga", 0.75, 0.5, 0.1722], ["As", 0.125, 0.125, 0.1292], ["As", 0.375, 0.375, 0.1292], ["As", 0.125, 0.625, 0.1292], ["As", 0.375, 0.875, 0.1292], ["As", 0.625, 0.125, 0.1292], ["As", 0.875, 0.375, 0.1292], ["As", 0.625, 0.625, 0.1292], ["As", 0.875, 0.875, 0.1292], ["Ga", 0.995, 0.0049, 0.0844], ["Ga", 0.2514, 0.2472, 0.0859], ["Ga", 0.9938, 0.5056, 0.087], ["Ga", 0.251, 0.7496, 0.0881], ["Ga", 0.5015, 0.9965, 0.084], ["Ga", 0.7524, 0.2513, 0.085], ["Ga", 0.5067, 0.4959, 0.0858], ["Ga", 0.7487, 0.7533, 0.0832], ["As", 0.108, 0.3669, 0.0476], ["As", 0.385, 0.134, 0.0405], ["As", 0.1312, 0.8774, 0.0441], ["As", 0.3699, 0.6166, 0.0477], ["As", 0.6428, 0.3844, 0.0392], ["As", 0.8678, 0.1281, 0.0373], ["As", 0.6137, 0.862, 0.0375], ["As", 0.888, 0.6364, 0.0389], ["Ga", 0.9787, 0.2834, 0.9954], ["Ga", 0.2777, 0.9819, 0.0036], ["Ga", 0.0524, 0.7296, 0.9969], ["Ga", 0.2277, 0.4986, 0.0105], ["Ga", 0.5354, 0.241, 0.9982], ["Ga", 0.7167, 0.0112, 0.9963], ["Ga", 0.4625, 0.7342, 0.9956], ["Ga", 0.7881, 0.4996, 0.9932], ["Y", 0.9576, 0.4633, 0.9007], ["Sm", 0.1731, 0.9704, 0.5873], ["O", 0.6713, 0.7867, 0.7974], ["Y", 0.3336, 0.2323, 0.5851], ["O", 0.5281, 0.2679, 0.6955], ["O", 0.7485, 0.7767, 0.6739], ["Sm", 0.882, 0.4625, 0.5188], ["Y", 0.6098, 0.9261, 0.8444], ["O", 0.703, 0.2521, 0.7663], ["O", 0.3776, 0.8673, 0.9806], ["O", 0.6847, 0.0443, 0.7199], ["O", 0.4733, 0.5162, 0.6308], ["O", 0.2744, 0.0961, 0.5394], ["Y", 0.7585, 0.2603, 0.8314], ["Y", 0.8393, 0.7233, 0.8247], ["O", 0.9922, 0.8415, 0.8206], ["Y", 0.3389, 0.4758, 0.508], ["Y", 0.3689, 0.3812, 0.8292], ["O", 0.0051, 0.8042, 0.9491], ["O", 0.1523, 0.6142, 0.9788], ["O", 0.9341, 0.6534, 0.8827], ["Sm", 0.5652, 0.4754, 0.9207], ["Y", 0.11, 0.6684, 0.5299], ["O", 0.2071, 0.4542, 0.8], ["O", 0.5243, 0.4618, 0.7992], ["O", 0.367, 0.7573, 0.656], ["O", 0.3579, 0.6931, 0.7841], ["O", 0.9836, 0.332, 0.633], ["O", 0.87, 0.3849, 0.4543], ["O", 0.4863, 0.4328, 0.4692], ["O", 0.9653, 0.6726, 0.658], ["O", 0.0516, 0.2106, 0.9522], ["O", 0.2388, 0.7399, 0.8999], ["O", 0.8108, 0.9403, 0.9588], ["Sm", 0.5923, 0.398, 0.7426], ["O", 0.8811, 0.716, 0.7568], ["Sm", 0.8256, 0.6476, 0.6072], ["O", 0.7703, 0.8027, 0.4888], ["O", 0.4691, 0.9909, 0.8852], ["O", 0.667, 0.1031, 0.8521], ["Y", 0.8641, 0.131, 0.7404], ["O", 0.0424, 0.2069, 0.7318], ["Y", 0.6203, 0.6847, 0.5227], ["O", 0.6878, 0.2054, 0.4727], ["Y", 0.8864, 0.2043, 0.595], ["O", 0.7248, 0.5343, 0.6469], ["O", 0.6286, 0.6322, 0.4557], ["Y", 0.697, 0.0071, 0.4881], ["Y", 0.368, 0.4031, 0.6745], ["O", 0.7057, 0.2753, 0.6092], ["O", 0.8343, 0.0748, 0.6443], ["O", 0.4985, 0.0568, 0.477], ["O", 0.9116, 0.9462, 0.7235], ["O", 0.8487, 0.839, 0.591], ["Y", 0.3918, 0.9531, 0.6526], ["O", 0.1141, 0.1385, 0.4531], ["O", 0.1418, 0.4276, 0.9005], ["Sm", 0.2572, 0.5624, 0.7471], ["Sm", 0.5261, 0.1142, 0.7505], ["Sm", 0.2282, 0.2756, 0.9289], ["O", 0.3749, 0.03, 0.7158], ["O", 0.4015, 0.2137, 0.7875], ["Sm", 0.3434, 0.0797, 0.8358], ["O", 0.4103, 0.4873, 0.8831], ["O", 0.3442, 0.8668, 0.5784], ["Y", 0.0003, 0.0156, 0.9516], ["Y", 0.5576, 0.1767, 0.9047], ["O", 0.972, 0.5715, 0.5666], ["Y", 0.0845, 0.3557, 0.6893], ["Sm", 0.1033, 0.4341, 0.5933], ["Y", 0.04, 0.8364, 0.755], ["O", 0.1687, 0.1926, 0.8135], ["O", 0.9008, 0.007, 0.4739], ["Sm", 0.3465, 0.8589, 0.7527], ["O", 0.9896, 0.9862, 0.8906], ["Y", 0.1644, 0.7019, 0.658], ["O", 0.1013, 0.8858, 0.642], ["Sm", 0.2305, 0.1535, 0.7476], ["Y", 0.9119, 0.8952, 0.6549], ["Y", 0.3252, 0.902, 0.9161], ["Y", 0.3872, 0.9406, 0.5191], ["Y", 0.7183, 0.8515, 0.7328], ["O", 0.5702, 0.8809, 0.5293], ["O", 0.729, 0.5403, 0.5513], ["O", 0.4621, 0.5894, 0.5398], ["O", 0.2099, 0.6155, 0.587], ["Y", 0.0712, 0.8047, 0.8829], ["O", 0.4701, 0.9704, 0.7954], ["O", 0.2991, 0.2852, 0.4759], ["O", 0.0102, 0.5613, 0.482], ["O", 0.3639, 0.869, 0.4563], ["Y", 0.2822, 0.5687, 0.9229], ["O", 0.9151, 0.3863, 0.8424], ["Sm", 0.9251, 0.9308, 0.5342], ["O", 0.0239, 0.0817, 0.5628], ["O", 0.1803, 0.9692, 0.7737], ["Y", 0.3969, 0.6804, 0.5943], ["O", 0.2103, 0.0221, 0.9537], ["O", 0.2541, 0.6446, 0.4834], ["O", 0.5312, 0.7869, 0.725], ["O", 0.2887, 0.0831, 0.6244], ["O", 0.7601, 0.037, 0.5477], ["O", 0.099, 0.8517, 0.5358], ["O", 0.6075, 0.7239, 0.597], ["O", 0.7366, 0.8066, 0.8757], ["Y", 0.6569, 0.1532, 0.658], ["O", 0.2852, 0.4116, 0.9683], ["Y", 0.5744, 0.6508, 0.6731], ["Y", 0.0536, 0.0411, 0.8304], ["O", 0.6529, 0.3362, 0.8829], ["Y", 0.5023, 0.2521, 0.489], ["O", 0.4843, 0.3148, 0.5516], ["O", 0.2137, 0.9635, 0.8639], ["O", 0.8973, 0.4007, 0.9672], ["O", 0.5019, 0.315, 0.9503], ["O", 0.9085, 0.1493, 0.8036], ["O", 0.1839, 0.743, 0.7259], ["Y", 0.6625, 0.9115, 0.5887], ["Sm", 0.8602, 0.5846, 0.7074], ["Sm", 0.1225, 0.2064, 0.5167], ["O", 0.5562, 0.019, 0.6293], ["O", 0.6174, 0.1186, 0.9708], ["O", 0.1966, 0.5243, 0.6817], ["O", 0.6767, 0.5682, 0.7312], ["O", 0.9761, 0.3194, 0.5457], ["O", 0.4419, 0.5297, 0.7205], ["O", 0.2421, 0.3378, 0.63], ["O", 0.3672, 0.2254, 0.8799], ["Y", 0.8109, 0.7591, 0.9315], ["O", 0.2189, 0.358, 0.5468], ["O", 0.7369, 0.5758, 0.9461], ["Y", 0.5371, 0.6487, 0.7761], ["Y", 0.6116, 0.4368, 0.5929], ["Y", 0.0481, 0.3461, 0.7935], ["O", 0.2539, 0.3274, 0.7222], ["O", 0.4644, 0.6381, 0.9507], ["O", 0.9791, 0.4509, 0.7361]]}, "structure_after_r2scan": {"lattice_angstrom": [[11.336, 0.0, 0.0], [0.0, 11.336, 0.0], [0.0, 0.0, 32.914]], "sites_fractional": [["Ga", 0.0034, 0.0293, 0.4311], ["Ga", 0.232, 0.2309, 0.4281], ["Ga", 0.9803, 0.4874, 0.4315], ["Ga", 0.2689, 0.7423, 0.4352], ["Ga", 0.4557, 0.9786, 0.4276], ["Ga", 0.77, 0.2679, 0.43], ["Ga", 0.5379, 0.5184, 0.4275], ["Ga", 0.7432, 0.737, 0.4381], ["As", 0.1246, 0.3803, 0.3889], ["As", 0.3666, 0.1235, 0.3841], ["As", 0.1214, 0.8695, 0.3948], ["As", 0.3834, 0.6227, 0.3881], ["As", 0.6342, 0.3754, 0.385], ["As", 0.8761, 0.1329, 0.3845], ["As", 0.6258, 0.8785, 0.3928], ["As", 0.8728, 0.63, 0.3897], ["Ga", 0.0036, 0.2556, 0.3437], ["Ga", 0.2402, 0.9905, 0.3452], ["Ga", 0.0015, 0.7528, 0.3467], ["Ga", 0.2523, 0.5016, 0.3452], ["Ga", 0.5016, 0.2515, 0.3443], ["Ga", 0.7492, 0.0012, 0.3455], ["Ga", 0.503, 0.7525, 0.3455], ["Ga", 0.7541, 0.5046, 0.3438], ["As", 0.125, 0.125, 0.3014], ["As", 0.375, 0.375, 0.3014], ["As", 0.125, 0.625, 0.3014], ["As", 0.375, 0.875, 0.3014], ["As", 0.625, 0.125, 0.3014], ["As", 0.875, 0.375, 0.3014], ["As", 0.625, 0.625, 0.3014], ["As", 0.875, 0.875, 0.3014], ["Ga", 0.0, 0.0, 0.2583], ["Ga", 0.25, 0.25, 0.2583], ["Ga", 0.0, 0.5, 0.2583], ["Ga", 0.25, 0.75, 0.2583], ["Ga", 0.5, 0.0, 0.2583], ["Ga", 0.75, 0.25, 0.2583], ["Ga", 0.5, 0.5, 0.2583], ["Ga", 0.75, 0.75, 0.2583], ["As", 0.125, 0.375, 0.2153], ["As", 0.375, 0.125, 0.2153], ["As", 0.125, 0.875, 0.2153], ["As", 0.375, 0.625, 0.2153], ["As", 0.625, 0.375, 0.2153], ["As", 0.875, 0.125, 0.2153], ["As", 0.625, 0.875, 0.2153], ["As", 0.875, 0.625, 0.2153], ["Ga", 0.0, 0.25, 0.1722], ["Ga", 0.25, 0.0, 0.1722], ["Ga", 0.0, 0.75, 0.1722], ["Ga", 0.25, 0.5, 0.1722], ["Ga", 0.5, 0.25, 0.1722], ["Ga", 0.75, 0.0, 0.1722], ["Ga", 0.5, 0.75, 0.1722], ["Ga", 0.75, 0.5, 0.1722], ["As", 0.125, 0.125, 0.1292], ["As", 0.375, 0.375, 0.1292], ["As", 0.125, 0.625, 0.1292], ["As", 0.375, 0.875, 0.1292], ["As", 0.625, 0.125, 0.1292], ["As", 0.875, 0.375, 0.1292], ["As", 0.625, 0.625, 0.1292], ["As", 0.875, 0.875, 0.1292], ["Ga", 0.9951, 0.0038, 0.0847], ["Ga", 0.2518, 0.2467, 0.0864], ["Ga", 0.9964, 0.5024, 0.0868], ["Ga", 0.2509, 0.75, 0.0884], ["Ga", 0.5038, 0.9927, 0.0847], ["Ga", 0.7514, 0.2508, 0.0846], ["Ga", 0.5078, 0.4937, 0.0858], ["Ga", 0.7504, 0.751, 0.0834], ["As", 0.1088, 0.362, 0.0472], ["As", 0.3836, 0.1276, 0.0421], ["As", 0.128, 0.8744, 0.0442], ["As", 0.37, 0.6151, 0.049], ["As", 0.6373, 0.3786, 0.0372], ["As", 0.8671, 0.1241, 0.0384], ["As", 0.6132, 0.8567, 0.0382], ["As", 0.8885, 0.6322, 0.0391], ["Ga", 0.9776, 0.2747, 0.9958], ["Ga", 0.2762, 0.9776, 0.0047], ["Ga", 0.0535, 0.7235, 0.9972], ["Ga", 0.2307, 0.4967, 0.0119], ["Ga", 0.5327, 0.2228, 0.9983], ["Ga", 0.7212, 0.0025, 0.9976], ["Ga", 0.4613, 0.7277, 0.9959], ["Ga", 0.7884, 0.4924, 0.9942], ["Y", 0.9624, 0.4443, 0.9015], ["Sm", 0.1728, 0.9667, 0.5898], ["O", 0.6696, 0.7639, 0.8003], ["Y", 0.3336, 0.2295, 0.5854], ["O", 0.5287, 0.2851, 0.6794], ["O", 0.7478, 0.7593, 0.6757], ["Sm", 0.8725, 0.4559, 0.5189], ["Y", 0.605, 0.8986, 0.8466], ["O", 0.7094, 0.2386, 0.7623], ["O", 0.3742, 0.8609, 0.9831], ["O", 0.6881, 0.0224, 0.7208], ["O", 0.4682, 0.5206, 0.6285], ["O", 0.2742, 0.0961, 0.5402], ["Y", 0.7576, 0.245, 0.8286], ["Y", 0.8396, 0.703, 0.8267], ["O", 0.9883, 0.8259, 0.8218], ["Y", 0.3302, 0.4787, 0.5036], ["Y", 0.3668, 0.3618, 0.831], ["O", 0.0081, 0.7975, 0.9492], ["O", 0.1523, 0.6078, 0.9795], ["O", 0.9347, 0.6354, 0.8846], ["Sm", 0.5604, 0.4545, 0.9258], ["Y", 0.1075, 0.6691, 0.5281], ["O", 0.2042, 0.4299, 0.8037], ["O", 0.5177, 0.4427, 0.799], ["O", 0.3633, 0.7598, 0.6591], ["O", 0.3532, 0.67, 0.7846], ["O", 0.9727, 0.3488, 0.6378], ["O", 0.8732, 0.3754, 0.4528], ["O", 0.4895, 0.4321, 0.4712], ["O", 0.9631, 0.6712, 0.6574], ["O", 0.0509, 0.2011, 0.9533], ["O", 0.2357, 0.7266, 0.9008], ["O", 0.814, 0.929, 0.9605], ["Sm", 0.582, 0.3795, 0.739], ["O", 0.8799, 0.6994, 0.7588], ["Sm", 0.813, 0.6492, 0.6071], ["O", 0.7725, 0.7957, 0.4898], ["O", 0.4712, 0.97, 0.8886], ["O", 0.641, 0.085, 0.8364], ["Y", 0.8691, 0.1141, 0.7351], ["O", 0.0474, 0.1968, 0.7321], ["Y", 0.61, 0.6751, 0.5219], ["O", 0.6822, 0.2011, 0.4706], ["Y", 0.8962, 0.2069, 0.602], ["O", 0.7178, 0.5221, 0.6481], ["O", 0.6317, 0.6261, 0.455], ["Y", 0.6912, 0.002, 0.4848], ["Y", 0.3646, 0.4049, 0.67], ["O", 0.7147, 0.258, 0.6103], ["O", 0.854, 0.0913, 0.6585], ["O", 0.491, 0.0561, 0.477], ["O", 0.9115, 0.9278, 0.7258], ["O", 0.8376, 0.8504, 0.5944], ["Y", 0.4016, 0.9523, 0.6529], ["O", 0.1145, 0.1355, 0.4518], ["O", 0.1465, 0.4124, 0.9038], ["Sm", 0.2436, 0.5371, 0.7476], ["Sm", 0.548, 0.082, 0.7646], ["Sm", 0.2458, 0.2598, 0.9341], ["O", 0.3926, 0.0195, 0.7177], ["O", 0.404, 0.1996, 0.7869], ["Sm", 0.335, 0.055, 0.8363], ["O", 0.4105, 0.4702, 0.8847], ["O", 0.3594, 0.8737, 0.5807], ["Y", 0.0002, 0.0081, 0.9512], ["Y", 0.5534, 0.1552, 0.9039], ["O", 0.9638, 0.5815, 0.5638], ["Y", 0.0897, 0.3422, 0.6893], ["Sm", 0.1023, 0.4461, 0.5962], ["Y", 0.0391, 0.8201, 0.7569], ["O", 0.168, 0.1733, 0.8144], ["O", 0.8964, 0.007, 0.4719], ["Sm", 0.345, 0.8346, 0.748], ["O", 0.9823, 0.978, 0.8902], ["Y", 0.1604, 0.6999, 0.6582], ["O", 0.0942, 0.8846, 0.6456], ["Sm", 0.2439, 0.1425, 0.7458], ["Y", 0.9066, 0.891, 0.6571], ["Y", 0.3236, 0.8846, 0.9188], ["Y", 0.38, 0.935, 0.5176], ["Y", 0.7226, 0.8291, 0.7351], ["O", 0.5626, 0.8725, 0.5239], ["O", 0.7134, 0.527, 0.5534], ["O", 0.4392, 0.6066, 0.5355], ["O", 0.2033, 0.6312, 0.5882], ["Y", 0.0696, 0.7935, 0.8835], ["O", 0.4629, 0.933, 0.7995], ["O", 0.2987, 0.2857, 0.4751], ["O", 0.0123, 0.5509, 0.4817], ["O", 0.3588, 0.8686, 0.454], ["Y", 0.2798, 0.557, 0.923], ["O", 0.9127, 0.3684, 0.8433], ["Sm", 0.9212, 0.9279, 0.5336], ["O", 0.0203, 0.0816, 0.5655], ["O", 0.1802, 0.9531, 0.7746], ["Y", 0.396, 0.6818, 0.5946], ["O", 0.215, 0.0195, 0.954], ["O", 0.2445, 0.6446, 0.4795], ["O", 0.536, 0.7681, 0.7274], ["O", 0.294, 0.0824, 0.627], ["O", 0.7484, 0.0314, 0.5443], ["O", 0.1078, 0.8535, 0.5334], ["O", 0.6059, 0.7216, 0.5937], ["O", 0.7414, 0.7927, 0.8774], ["Y", 0.6589, 0.1471, 0.661], ["O", 0.3006, 0.4143, 0.9709], ["Y", 0.57, 0.639, 0.6757], ["Y", 0.0466, 0.0267, 0.8298], ["O", 0.6549, 0.3082, 0.8846], ["Y", 0.5016, 0.25, 0.4912], ["O", 0.4895, 0.3045, 0.555], ["O", 0.2042, 0.9439, 0.8673], ["O", 0.8957, 0.3926, 0.9679], ["O", 0.4794, 0.2799, 0.9493], ["O", 0.9081, 0.1396, 0.8021], ["O", 0.1754, 0.7249, 0.726], ["Y", 0.6494, 0.9095, 0.5835], ["Sm", 0.8644, 0.5667, 0.7067], ["Sm", 0.1193, 0.2092, 0.5169], ["O", 0.5684, 0.0111, 0.6307], ["O", 0.6219, 0.1074, 0.9708], ["O", 0.1885, 0.5156, 0.6754], ["O", 0.6752, 0.5518, 0.7328], ["O", 0.9753, 0.3216, 0.5511], ["O", 0.4392, 0.525, 0.718], ["O", 0.232, 0.3233, 0.6305], ["O", 0.3709, 0.2074, 0.8791], ["Y", 0.8141, 0.7459, 0.9336], ["O", 0.2221, 0.3659, 0.5471], ["O", 0.7319, 0.5689, 0.9483], ["Y", 0.5335, 0.6292, 0.7775], ["Y", 0.6148, 0.4182, 0.5988], ["Y", 0.0457, 0.3243, 0.7942], ["O", 0.2632, 0.3285, 0.7219], ["O", 0.4608, 0.6363, 0.95], ["O", 0.0044, 0.446, 0.7388]]}, "definitions": "The barrier for holes is the channel's valence edge less the insulator's, and that for electrons is the insulator's conduction edge less the channel's. By our own rule, the glass's valence edge passes over one filled level for every 20 anions, which in oxides usually puts it 0.2 to 0.7 eV under the highest, and with nitrogen can put it further. Its conduction edge passes over up to as many empty levels that are spread over fewer than ten atoms.", "run_times": ["r²SCAN and HSE06 on the channel's crystal in our DFT code (8 atoms): 46 s on 16 vCPUs (Intel Xeon).", "melt, quench and vibrations of the glass with PET-MAD, 6 runs (100 atoms): 1,070 to 2,047 s each on 4 vCPUs (AMD EPYC, Intel Xeon).", "r²SCAN relaxation of the glass in our DFT code, 6 runs (100 atoms): 304 to 587 s each on 16 vCPUs (AMD EPYC, Intel Xeon).", "levels of the glass in our DFT code, once with HSE06 and twice with dielectric-dependent PBE0, 6 runs (100 atoms): 270 to 549 s each on 16 vCPUs (AMD EPYC, Intel Xeon).", "melt and quench of the insulator on the channel with PET-MAD, 10 runs (225 atoms): 669 to 1,077 s each on 16 vCPUs (AMD EPYC, Intel Xeon).", "r²SCAN relaxation of the stack in our DFT code, 10 runs (225 atoms): 293 to 759 s each on 16 vCPUs (AMD EPYC, Intel Xeon)."]}